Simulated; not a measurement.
{"material": "P2₁/m HfTe₃(001) on Fm-3m Ni(110)", "family": "joints between two conductors", "design": {"substrate": "Ni", "film": "HfTe3", "fit": 1}, "method": "One abrupt interface between two stoichiometric slabs in vacuum, at 0 K, with the film strained to the substrate. Indices are on the axes of each space group's standard setting. Each crystal was relaxed beforehand in r²SCAN+rVV10 in VASP. The learned potential PET-MAD ranked its faces and endings, and with D3 chose the arrangement, and but for magnetic metals and some other magnets set the film's thinning and inner displacements and each slab's far face, which DFT holds as they are. r²SCAN+rVV10 in our DFT code (PAW, 480 eV, dipole correction) relaxed up to 6 Å on each side of the interface, and the same atoms of each slab alone, for up to three pairs of endings. The values are those of the pair with the highest work of separation less the cost of its two cuts, which is the potential's less what the bare slabs gain in DFT.", "check_against_measurements": {"summary": "The works were compared with published values for 30 pairs. The 6 pairs of solid elements, whose values rest on estimated surface energies, were 0.27 J/m² off (root mean square), but the 24 of a metal on a carbide, nitride or boride, mostly measured as liquid drops and then raised by 28% (the median by which the solid metals' calculated surface energies exceed their liquids' measured surface tensions), were 1.3 J/m² too high on average, and their differences hardly beat predicting none (1.15 against 1.26 J/m²). The work functions of 41 faces, nearly all of elements, were 0.31 eV off, and 0.11 eV too low on average. Works between other compounds, and the distance, are unchecked. About a fifth of the library was added after this comparison: most of its magnets, ordered alloys and semimetals, every crystal of over 24 atoms, and those with Pr, Nd or a noble gas.", "properties": {"work of separation": {"bar": "missed, with an error in a change of 1.18 J/m², against a bar of 0.45 and 1.44 for predicting no change", "least_change_taken_as_resolved": "1.45 J/m²"}, "contact potential": {"bar": "missed, with an error in a change of 0.41 eV, against a bar of 0.30 and 0.82 for predicting no change", "least_change_taken_as_resolved": "0.45 eV"}}}, "warnings": ["Nothing tests how far the two crystals would react in time, or whether this interface could be grown. Other faces, endings or oxygen contents can give very different values."], "substrate": {"formula": "Ni", "space_group": "Fm-3m", "lattice_lengths_A": [3.469, 3.469, 3.469], "face": "(110)", "cells_in_the_ending": 1, "outer_planes_before_relaxing": "Ni, Ni at 1.2 Å, Ni at 2.5 Å", "bare_work_function_eV": 4.34}, "film": {"formula": "HfTe3", "space_group": "P2_1/m", "lattice_lengths_A": [5.902, 3.93, 10.174], "face": "(001)", "cells_in_the_ending": 1, "outer_planes_before_relaxing": "Te₂, Hf at 1.7 Å, Te at 2.8 Å", "on_the_relaxed_bare_face": "each element's outermost atom lies at a depth of 0.0 Å for Te and 1.7 Å for Hf", "note": "The lattice lengths are the unstrained crystal's, and the bare levels the strained film's.", "bare_work_function_eV": 5.14}, "fit": "3 cells of HfTe₃(001) on 8 of Ni(110), with [1-10] along [001], in 68.1 Å² and 128 atoms; the film is strained by +1.9% and −4.0% in the plane and +0.3% along its normal", "values": {"work_of_separation_J_per_m2": 1.62, "shortest_distance_across_A": 2.47, "contact_potential_eV": 0.8}, "standard_errors": {}, "definitions": {"work_of_separation_J_per_m2": "The energy to part the interface into two relaxed slabs, with the film still strained.", "shortest_distance_across_A": "The shortest distance between an atom of the substrate and one of the film.", "contact_potential_eV": "The film's work function less the substrate's, on the bare faces that join."}, "search": ["the learned potential PET-MAD, with D3's dispersion, relaxed 32 placings, and has a work of separation of 2.13 J/m² for this one", "HfTe₃ ends, before relaxing and in one cell of its face, in Te₂, Hf at 1.7 Å, Te at 2.8 Å", "in the search, ferromagnetic Ni kept its bulk's structure throughout"], "other_endings": [], "bonding": "shortest distance across 2.47 Å (Te–Ni, the film's atom first); contacts within 1.17 times their covalent radii and 0.7 Å of both atoms' shortest: Te–Ni 23.5 per nm² at 2.47–2.73 Å", "structure": {"cell_A": [[0.0, 6.938, 0.0], [-9.812, 0.0, 0.0], [0.0, 0.0, 43.2]], "symbols": "Ni Ni Ni Ni Ni Ni Ni Ni Ni Ni Ni Ni Ni Ni Ni Ni Ni Ni Ni Ni Ni Ni Ni Ni Ni Ni Ni Ni Ni Ni Ni Ni Ni Ni Ni Ni Ni Ni Ni Ni Ni Ni Ni Ni Ni Ni Ni Ni Ni Ni Ni Ni Ni Ni Ni Ni Ni Ni Ni Ni Ni Ni Ni Ni Ni Ni Ni Ni Ni Ni Ni Ni Ni Ni Ni Ni Ni Ni Ni Ni Te Te Hf Te Te Hf Te Te Te Te Hf Te Te Hf Te Te Te Te Hf Te Te Hf Te Te Te Te Hf Te Te Hf Te Te Te Te Hf Te Te Hf Te Te Te Te Hf Te Te Hf Te Te", "substrate_atoms": 80, "positions_from_the_learned_potential_A": [[-6.13, 1.73, 6.63], [-7.36, 0.0, 7.86], [-6.13, 1.73, 9.08], [-7.36, 3.47, 10.31], [-6.13, 1.73, 11.54], [-7.36, 0.0, 12.76], [-6.13, 1.73, 13.99], [-7.36, 0.0, 15.21], [-6.13, 1.73, 16.44], [-7.36, 0.0, 17.67], [-6.13, 5.2, 6.63], [-7.36, 3.47, 7.86], [-6.13, 5.2, 9.08], [-7.36, 6.94, 10.31], [-6.13, 5.2, 11.54], [-7.36, 3.47, 12.76], [-6.13, 5.2, 13.99], [-7.36, 3.47, 15.21], [-6.13, 5.2, 16.44], [-7.36, 3.47, 17.67], [-3.68, 1.73, 6.63], [-4.91, 0.0, 7.86], [-3.68, 1.73, 9.08], [-4.91, 3.47, 10.31], [-3.68, 1.73, 11.54], [-4.91, 0.0, 12.76], [-3.68, 1.73, 13.99], [-4.91, 0.0, 15.21], [-3.68, 1.73, 16.44], [-4.91, 0.0, 17.67], [-3.68, 5.2, 6.63], [-4.91, 3.47, 7.86], [-3.68, 5.2, 9.08], [-4.91, 6.94, 10.31], [-3.68, 5.2, 11.54], [-4.91, 3.47, 12.76], [-3.68, 5.2, 13.99], [-4.91, 3.47, 15.21], [-3.68, 5.2, 16.44], [-4.91, 3.47, 17.67], [-1.23, 1.73, 6.63], [-2.45, 0.0, 7.86], [-1.23, 1.73, 9.08], [-2.45, 3.47, 10.31], [-1.23, 1.73, 11.54], [-2.45, 0.0, 12.76], [-1.23, 1.73, 13.99], [-2.45, 0.0, 15.21], [-1.23, 1.73, 16.44], [-2.45, 0.0, 17.67], [-1.23, 5.2, 6.63], [-2.45, 3.47, 7.86], [-1.23, 5.2, 9.08], [-2.45, 6.94, 10.31], [-1.23, 5.2, 11.54], [-2.45, 3.47, 12.76], [-1.23, 5.2, 13.99], [-2.45, 3.47, 15.21], [-1.23, 5.2, 16.44], [-2.45, 3.47, 17.67], [-8.59, 1.73, 6.63], [0.0, 0.0, 7.86], [-8.59, 1.73, 9.08], [0.0, 3.47, 10.31], [-8.59, 1.73, 11.54], [0.0, 0.0, 12.76], [-8.59, 1.73, 13.99], [0.0, 0.0, 15.21], [-8.59, 1.73, 16.44], [0.0, 0.0, 17.67], [-8.59, 5.2, 6.63], [0.0, 3.47, 7.86], [-8.59, 5.2, 9.08], [0.0, 6.94, 10.31], [-8.59, 5.2, 11.54], [0.0, 3.47, 12.76], [-8.59, 5.2, 13.99], [0.0, 3.47, 15.21], [-8.59, 5.2, 16.44], [0.0, 3.47, 17.67], [-0.94, 6.82, 36.57], [-9.14, 2.17, 36.53], [-1.78, 2.17, 34.9], [-0.14, 4.49, 33.7], [-0.14, 1.01, 32.72], [-8.32, 3.33, 31.53], [-0.96, 3.34, 29.9], [-2.61, 0.97, 29.83], [-0.18, 1.02, 26.49], [-8.35, 3.25, 26.43], [-1.0, 3.28, 24.8], [-2.63, 0.99, 23.56], [-9.15, 2.12, 22.57], [-0.97, 6.77, 21.45], [-0.13, 4.43, 19.88], [-1.32, 1.75, 19.04], [-4.21, 2.19, 36.57], [-2.6, 4.48, 36.53], [-5.05, 4.48, 34.9], [-3.41, 6.8, 33.7], [-3.42, 3.33, 32.72], [-1.78, 5.64, 31.53], [-4.23, 5.66, 29.9], [-5.88, 3.28, 29.83], [-3.45, 3.33, 26.49], [-1.81, 5.57, 26.43], [-4.27, 5.59, 24.8], [-5.91, 3.26, 23.63], [-2.61, 4.39, 22.57], [-4.34, 2.17, 21.48], [-3.44, 6.77, 19.92], [-5.19, 4.46, 19.89], [-7.48, 4.5, 36.57], [-5.87, 6.79, 36.53], [-8.32, 6.8, 34.9], [-6.68, 2.18, 33.7], [-6.69, 5.64, 32.72], [-5.05, 1.01, 31.53], [-7.51, 1.03, 29.9], [-9.15, 5.59, 29.83], [-6.72, 5.64, 26.49], [-5.08, 0.94, 26.43], [-7.54, 0.96, 24.8], [-9.19, 5.62, 23.63], [-5.92, 6.78, 22.61], [-7.57, 4.45, 21.55], [-6.19, 1.76, 19.04], [-8.29, 6.73, 19.9]], "relaxed_positions_A": [[-6.13, 1.73, 6.63], [-7.36, 0.0, 7.86], [-6.13, 1.73, 9.08], [-7.36, 3.47, 10.31], [-6.13, 1.73, 11.54], [-7.36, 0.0, 12.76], [-6.13, 1.74, 13.97], [-7.36, -0.02, 15.2], [-6.13, 1.73, 16.39], [-7.37, -0.05, 17.6], [-6.13, 5.2, 6.63], [-7.36, 3.47, 7.86], [-6.13, 5.2, 9.08], [-7.36, 6.94, 10.31], [-6.13, 5.2, 11.54], [-7.36, 3.47, 12.76], [-6.14, 5.2, 13.97], [-7.36, 3.47, 15.22], [-6.13, 5.2, 16.43], [-7.39, 3.49, 17.65], [-3.68, 1.73, 6.63], [-4.91, 0.0, 7.86], [-3.68, 1.73, 9.08], [-4.91, 3.47, 10.31], [-3.68, 1.73, 11.54], [-4.91, 0.0, 12.76], [-3.68, 1.73, 13.98], [-4.9, -0.0, 15.21], [-3.68, 1.75, 16.42], [-4.89, 0.01, 17.64], [-3.68, 5.2, 6.63], [-4.91, 3.47, 7.86], [-3.68, 5.2, 9.08], [-4.91, 6.94, 10.31], [-3.68, 5.2, 11.54], [-4.91, 3.47, 12.76], [-3.68, 5.21, 13.97], [-4.9, 3.48, 15.21], [-3.69, 5.21, 16.44], [-4.92, 3.51, 17.65], [-1.23, 1.73, 6.63], [-2.45, 0.0, 7.86], [-1.23, 1.73, 9.08], [-2.45, 3.47, 10.31], [-1.23, 1.73, 11.54], [-2.45, 0.0, 12.76], [-1.23, 1.73, 13.97], [-2.46, -0.01, 15.21], [-1.23, 1.73, 16.4], [-2.48, -0.03, 17.64], [-1.23, 5.2, 6.63], [-2.45, 3.47, 7.86], [-1.23, 5.2, 9.08], [-2.45, 6.94, 10.31], [-1.23, 5.2, 11.54], [-2.45, 3.47, 12.76], [-1.23, 5.21, 13.97], [-2.45, 3.48, 15.2], [-1.23, 5.21, 16.43], [-2.5, 3.5, 17.6], [-8.59, 1.73, 6.63], [0.0, 0.0, 7.86], [-8.59, 1.73, 9.08], [0.0, 3.47, 10.31], [-8.59, 1.73, 11.54], [-0.0, 0.0, 12.77], [-8.59, 1.73, 13.99], [0.0, 0.0, 15.23], [-8.59, 1.74, 16.43], [0.02, -0.01, 17.7], [-8.59, 5.2, 6.63], [0.0, 3.47, 7.86], [-8.59, 5.2, 9.08], [0.0, 6.94, 10.31], [-8.59, 5.2, 11.54], [-0.0, 3.47, 12.76], [-8.59, 5.21, 13.97], [0.0, 3.48, 15.2], [-8.59, 5.21, 16.44], [-0.01, 3.51, 17.61], [-0.93, 6.81, 36.58], [-9.13, 2.16, 36.54], [-1.76, 2.16, 34.91], [-0.12, 4.48, 33.71], [-0.13, 1.01, 32.73], [-8.3, 3.32, 31.53], [-0.95, 3.34, 29.91], [-2.6, 0.96, 29.84], [-0.16, 1.01, 26.5], [-8.33, 3.24, 26.44], [-0.98, 3.27, 24.81], [-2.61, 0.97, 23.58], [-9.14, 2.11, 22.6], [-0.96, 6.75, 21.48], [-0.11, 4.41, 19.91], [-1.4, 1.8, 19.08], [-4.2, 2.18, 36.58], [-2.59, 4.47, 36.54], [-5.03, 4.47, 34.91], [-3.39, 6.79, 33.71], [-3.4, 3.32, 32.73], [-1.76, 5.63, 31.53], [-4.22, 5.65, 29.91], [-5.87, 3.27, 29.84], [-3.43, 3.32, 26.5], [-1.79, 5.56, 26.44], [-4.25, 5.58, 24.81], [-5.9, 3.25, 23.63], [-2.59, 4.38, 22.61], [-4.3, 2.14, 21.49], [-3.43, 6.73, 19.94], [-5.14, 4.43, 19.95], [-7.47, 4.49, 36.58], [-5.86, 6.79, 36.54], [-8.3, 6.79, 34.91], [-6.66, 2.17, 33.71], [-6.67, 5.63, 32.73], [-5.03, 1.0, 31.53], [-7.49, 1.02, 29.91], [-9.14, 5.59, 29.84], [-6.7, 5.63, 26.5], [-5.06, 0.93, 26.44], [-7.52, 0.96, 24.81], [-9.18, 5.61, 23.64], [-5.9, 6.77, 22.63], [-7.57, 4.46, 21.58], [-6.22, 1.77, 19.07], [-8.29, 6.72, 19.92]], "largest_force_eV_per_A": 0.05}, "run_times": ["structure search with the learned potential PET-MAD and D3 (128 atoms): 230 s on 16 vCPUs (AMD EPYC).", "r²SCAN+rVV10 relaxation of a slab in our DFT code, 3 runs (48 to 128 atoms): 40 to 2,409 s each on 16 vCPUs (AMD EPYC, Intel Xeon).", "r²SCAN+rVV10 single point of a slab in our DFT code (128 atoms): 2,277 s on 60 vCPUs (Intel Xeon).", "r²SCAN+rVV10 single point of a slab in our DFT code, 2 runs (48 to 80 atoms): 118 to 2,086 s each on 16 vCPUs (AMD EPYC)."]}